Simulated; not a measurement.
{"series": "The residual resistivity of silicides with Rh on sites of the other element, about 12 for each 100 of all the crystal's sites", "what_changes": "the host", "about": "These values are gathered from the members' own records, and the series may have further members that aren't given here. A pair of members is compared in the methods that have both. The methods disagree on it if two put it in opposite orders, each by more than any stated margin, and it's otherwise too close to tell if one is within that margin. Signs are counted likewise. A percentage is null where the mean size is within the margin. Agreement between methods doesn't show that they're right.", "quantities": [{"quantity": "the residual resistivity, in µΩ·cm", "methods_and_checks": ["The Kubo–Greenwood formula on plane-wave DFT in VASP, with our own extrapolation from an added scattering rate η to none, in three random supercells of about 200 sites, with their atoms at rest after relaxations by a learned potential and then PBEsol. The cells' scatter leaves a value unsure by several per cent or more, in all the methods alike, so close members' order is unsure. We didn't calculate whether a crystal would hold so much disorder. We compared about 680 of our results with about 3 defects for each 100 sites, in PBEsol, with the dilute limit by another method and program, which they needn't match exactly. In hosts with ample carriers, about 530 defects with no spin gave a median of 0.99 times that limit, with four fifths between 0.78 and 1.22 times, and all between 0.3 and 2.5. Another 70 weak scatterers, whose limit is under 5 µΩ·cm, gave 0.8 to 2.3 times, and 34 that were run with spin 0.2 to 1.9. In semimetals and other hosts with few carriers, 46 gave 0.1 to 3.3 times. That leaves out the cases that we call unresolved and ten whose guests lay in another place, and no larger amount was compared. The functionals share these errors, so their spread is no bound on them. This method narrowly passed its lab check on crystals. r²SCAN (or PBEsol, for three with moments) was off by a factor of 1.32 on average, where our limit for passing is 1.35, against the measured residual resistivities of 21 crystals with 2 to 26% of vacancies or solutes. It gave 0.6 to 1.3 times the measured value, but 3.5 times for one nitride whose perfect crystal is unstable. It put in the right order all ten pairs that differ only in amount, and whose measured values differ by over 20%. None had interstitials or exchanged atoms, and none was of NiAl, TiN, Ru, Mo, Rh or Ir."], "members": [{"member": "CoSi2 (fluorite), with 12.1 for each 100 of all its sites, which is 36% of its Co sites", "r²SCAN": 38.6, "PBEsol": 36.6, "LDA": 36.4}, {"member": "NiSi (MnP type), with 12.0 for each 100 of all its sites, which is 24% of its Ni sites", "note": "A cell changed its shape by 3%, which a film's surroundings might not allow.", "r²SCAN": 45.2, "PBEsol": 43.3, "LDA": 43.3}, {"member": "TiSi2 (C54), with 11.9 for each 100 of all its sites, which is 36% of its Ti sites", "r²SCAN": 263.0, "PBEsol": 257.0, "LDA": 257.0}], "agreement": {"margin": 2.0, "all methods": {"on_each_member's_sign": {"agree": 3, "disagree": 0}, "on_each_pair's_order": {"agree": 3, "disagree": 0}}, "PBEsol against r²SCAN": {"on_each_member's_sign": {"agree": 3, "disagree": 0}, "on_each_pair's_order": {"agree": 3, "disagree": 0}, "mean_difference": -3.3, "mean_absolute_difference_as_percent_of_the_mean_size": 2.9, "mean_absolute_difference_in_changes_between_members_as_percent_of_their_mean_size": 1.8}, "LDA against r²SCAN": {"on_each_member's_sign": {"agree": 3, "disagree": 0}, "on_each_pair's_order": {"agree": 3, "disagree": 0}, "mean_difference": -3.37, "mean_absolute_difference_as_percent_of_the_mean_size": 2.9, "mean_absolute_difference_in_changes_between_members_as_percent_of_their_mean_size": 1.8}}}]}